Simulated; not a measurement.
{"formula": "C14H14N4O6", "space_group": "P-1", "property": "Bader charges", "method": {"name": "r²SCAN+rVV10, with Bader's analysis of the density", "program": "our DFT code", "known_error": "In our tests on over 100 crystals, our DFT code's and VASP's mean charges of an element differed by 0.01 e in the median, and by about 0.3 e at most, in perchlorates, where our DFT code's match a calculation with all the electrons."}, "notes": ["Sites are numbered by element in the order of the structure's list, and are given only where an element's atoms differ by 0.05 e or more.", "A Bader charge is not an oxidation state: in a salt it's usually smaller, and in an alloy it also counts how the atoms share the space.", "Our own script averages the atoms' charges, and gives any maximum of the density on a bond between two like atoms of a non-metal or metalloid to those atoms.", "The remaining notes are on the crystal's structure and ground state.", "In a crystal of molecules, the gap in r²SCAN+rVV10 was typically 35 to 45% narrower than by G₀W₀ in our tests."], "values": {"mean_charges_e": {"C": 0.62, "H": 0.31, "O": -1.26, "N": -1.37}, "charges_of_unlike_sites_e": {"C1": 0.52, "C2": 0.01, "C3": 0.51, "C4": 0.01, "C5": -0.04, "C6": 1.57, "C7": 1.74, "H1": 0.14, "H2": 0.17, "H3": 0.14, "H4": 0.58, "H5": 0.14, "H6": 0.51, "H7": 0.51}, "mean_basin_volumes_Å3": {"C": 8.3, "H": 3.8, "O": 16.5, "N": 14.3}}, "structure": {"cell": {"a": 3.597, "b": 7.402, "c": 12.347, "alpha": 86.08, "beta": 88.9, "gamma": 82.75}, "sites": [["C", "2i", -0.003, 0.3657, 0.2245], ["C", "2i", 0.0692, 0.7078, 0.289], ["C", "2i", 0.0693, 0.423, 0.6421], ["C", "2i", 0.1293, 0.4918, 0.1506], ["C", "2i", 0.1674, 0.6653, 0.1832], ["C", "2i", 0.2995, 0.8041, 0.1014], ["C", "2i", 0.4503, 0.9301, 0.5467], ["H", "2i", 0.0385, 0.7714, 0.7947], ["H", "2i", 0.0951, 0.8387, 0.3201], ["H", "2i", 0.1665, 0.3952, 0.5608], ["H", "2i", 0.2006, 0.6887, 0.6122], ["H", "2i", 0.2065, 0.4542, 0.0693], ["H", "2i", 0.4334, 0.9665, 0.2211], ["H", "2i", 0.4925, 0.9514, 0.913], ["O", "2i", 0.3115, 0.7923, 0.517], ["O", "2i", 0.2962, 0.777, 0.0035], ["O", "2i", 0.4895, 0.0405, 0.3576], ["N", "2i", 0.099, 0.5891, 0.6747], ["N", "2i", 0.4112, 0.9518, 0.1401]], "relaxed_in": "r²SCAN+rVV10", "starting_structure": "a measured one from the Crystallography Open Database"}, "ground_state": {"method": "r²SCAN+rVV10", "program": "our DFT code", "energy_above_hull_meV_per_atom": 183, "magnetic_order": "none"}, "notes_on_the_results": {"notes": ["The remaining notes are on the crystal's structure and ground state.", "Its volume ends 6% smaller than in the measured structure from which it began. The calculation leaves out thermal and zero-point expansion."]}, "run_times": {"this_property": ["Our DFT code, r²SCAN+rVV10 single point with Bader charges (38 atoms, 128 k-points): 30 s on 16 vCPUs (Intel Xeon)."]}}